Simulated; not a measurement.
{"formula": "Mg2HfZrN4", "space_group": "P2/m", "property": "Seebeck coefficient against doping and temperature", "of": {"carriers": "holes"}, "method": {"name": "Boltzmann equation at a constant relaxation time, on r²SCAN's bands with spin–orbit coupling", "program": "The DFT code and BoltzTraP2 26.3.1", "known_error": "In our only tests with gaps over 1 eV in r²SCAN, on three oxides and TiCoSb, whose gaps reach 2.2 eV, it fell short of all 14 measured coefficients, typically by a third."}, "notes": ["BoltzTraP2 interpolated the bands from 607 k-points that symmetry leaves distinct, and misses further points near the edges by about 2 meV.", "Each mass is that of one parabolic band with as many holes and the same conductivity or Seebeck coefficient.", "The values without an axis are for grains of all orientations side by side. In so low a symmetry the axes are the conductivity's principal ones, which are found anew at each doping and temperature.", "While one sign of carrier conducts, the coefficient depends on how the relaxation time changes with energy, and not on its length. The second set of values has scattering in proportion to the density of states, which in doped crystals missed measurements by more, nearly always falling short, and sometimes had the wrong sign.", "Doping only moves the Fermi level in the static crystal's bands, which is crude at 10²¹ per cm³. Phonon drag and polarons are left out, and whether the crystal can be so doped or so heated isn't calculated.", "The remaining notes are on the crystal's structure and ground state.", "The gap in r²SCAN is typically 20 to 30% too narrow, by our tests."], "caution": "Some of these results are doubtful; see the notes after them.", "structure": {"cell": {"a": 5.445, "b": 3.197, "c": 5.538, "beta": 109.82}, "sites": [["Mg", "1a", 0, 0, 0], ["Mg", "1f", 0, 0.5, 0.5], ["Hf", "1e", 0.5, 0.5, 0], ["Zr", "1g", 0.5, 0, 0.5], ["N", "2m", 0.2625, 0, 0.7561], ["N", "2n", 0.2623, 0.5, 0.2521]], "relaxed_in": "r²SCAN", "starting_structure": "a calculated one from the Alexandria database"}, "values": {"net_doping_per_cm3": [1e+18, 1e+19, 1e+20, 1e+21], "seebeck_coefficient_microvolt_per_K": {"300 K": [587, 394, 225, 81], "600 K": [709, 511, 316, 139], "900 K": [762, 565, 368, 181]}, "seebeck_coefficient_with_scattering_by_density_of_states_microvolt_per_K": {"300 K": [431, 240, 97, 62], "600 K": [599, 403, 223, 101], "900 K": [677, 485, 293, 132]}, "seebeck_coefficient_by_axis_microvolt_per_K": {"best conducting": {"300 K": [557, 365, 258, 69], "600 K": [711, 513, 314, 120], "900 K": [747, 550, 351, 157]}, "second": {"300 K": [559, 367, 204, 90], "600 K": [706, 508, 319, 152], "900 K": [773, 576, 380, 196]}, "third": {"300 K": [653, 456, 206, 90], "600 K": [708, 510, 317, 151], "900 K": [769, 573, 377, 192]}}, "conductivity_over_relaxation_time_1e18_per_ohm_m_s": {"300 K": [0.031, 0.3, 2.8, 25], "600 K": [0.026, 0.26, 2.6, 25], "900 K": [0.025, 0.25, 2.5, 24]}, "conductivity_over_relaxation_time_by_axis_1e18_per_ohm_m_s": {"best conducting": {"300 K": [0.032, 0.31, 3.2, 32], "600 K": [0.031, 0.31, 3.1, 29], "900 K": [0.028, 0.28, 2.8, 26]}, "second": {"300 K": [0.031, 0.31, 2.6, 21], "600 K": [0.024, 0.24, 2.3, 23], "900 K": [0.023, 0.23, 2.3, 24]}, "third": {"300 K": [0.028, 0.29, 2.6, 21], "600 K": [0.024, 0.24, 2.3, 22], "900 K": [0.023, 0.23, 2.3, 23]}}, "undoped_seebeck_coefficient_microvolt_per_K": {"900 K": -405}, "undoped_seebeck_coefficient_with_scattering_by_density_of_states_microvolt_per_K": {"900 K": -737}, "undoped_seebeck_coefficient_by_axis_microvolt_per_K": {"best conducting": {"900 K": -444}, "second": {"900 K": -442}, "third": {"900 K": -327}}, "undoped_conductivity_over_relaxation_time_1e18_per_ohm_m_s": {"900 K": 0.0016}, "undoped_conductivity_over_relaxation_time_by_axis_1e18_per_ohm_m_s": {"best conducting": {"900 K": 0.0016}, "second": {"900 K": 0.0016}, "third": {"900 K": 0.0015}}, "undoped_carriers_of_each_sign_per_cm3": {"900 K": 1.7e+16}, "fermi_level_below_the_valence_band_top_eV": {"300 K": [-0.09, -0.03, 0.04, 0.15], "600 K": [-0.27, -0.15, -0.03, 0.14], "900 K": [-0.47, -0.29, -0.11, 0.11]}, "conductivity_mass_in_electron_masses": {"300 K": [0.92, 0.94, 1.0, 1.1], "600 K": [1.1, 1.1, 1.1, 1.1], "900 K": [1.1, 1.1, 1.1, 1.2]}, "seebeck_mass_in_electron_masses": {"300 K": [2.1, 2.1, 2.6, 2.8], "600 K": [2.6, 2.7, 2.7, 2.7], "900 K": [2.7, 2.7, 2.7, 2.7]}, "highest_power_factor_over_relaxation_time_1e10_W_per_m_K2_s": {"300 K": 18, "600 K": 48, "900 K": 80}, "doping_at_that_power_factor_per_cm3": {"300 K": 4e+20, "600 K": 1e+21, "900 K": 1e+21}, "seebeck_coefficient_at_that_power_factor_microvolt_per_K": {"300 K": 139, "600 K": 142, "900 K": 181}, "gap_of_these_bands_eV": 1.46}, "ground_state": {"method": "r²SCAN", "program": "dft", "energy_above_hull_meV_per_atom": 13, "magnetic_order": "none"}, "notes_on_the_results": {"notes": ["The bands have a gap of 1.46 eV, against a gap of 1.50 eV without spin–orbit coupling.", "Within 0.3 eV of their top, the valence bands have maxima at Γ (one valley), at Γ (one valley, 0.05 eV lower), at a point near k = (0, 0.12, 0) (one valley, 0.06 eV lower) and at Γ (one valley, 0.14 eV lower). Here k is in the reciprocal axes of the conventional cell. Valleys with a barrier of under 15 meV between them count as one.", "The undoped values hang on the gap, and the coefficient above all on the assumption that electrons and holes have the same relaxation time. At 900 K they hold only for a perfect crystal, since a real one's defects can outnumber so few carriers. At 300 and 600 K the gap is too wide for the sums to give them.", "The highest power factor is sought among the dopings of 10¹⁷ to 10²¹ per cm³ that give the coefficient the carriers' own sign, and leave the Fermi level within 0.5 eV of the gap. At 900 K it is still rising at one of those limits."]}, "run_times": {"this_property": ["r²SCAN+SOC single point with band energies, 3 runs (8 atoms, 96 k-points): from 10 s (bands at 126 k-points) to 19 s (bands at 288 k-points) on 16 vCPUs, summing to 44 s.", "BoltzTraP2, band interpolation and Boltzmann transport (8 atoms, 7 bands, 607 irreducible k-points): 10 s on 4 vCPUs (Intel Xeon).", "BoltzTraP2, band interpolation and search for valleys (8 atoms, 7 bands, 607 irreducible k-points): 7 s on 4 vCPUs (Intel Xeon).", "Together these used 13 vCPU-minutes."]}}